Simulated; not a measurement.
{"formula": "Na2USn2S6", "space_group": "C2/m", "property": "electric field gradients and quadrupole couplings", "method": {"name": "r²SCAN+rVV10", "program": "dft", "known_error": "In our tests on 74 crystals, 83 quadrupole couplings of various elements lay typically 10% from the measured ones, and within 25% four times in five, though small ones can be far off."}, "notes": ["The gradients are for atoms at rest. Vzz is the tensor's principal value of largest size. A coupling is the size of eQVzz/h, for the isotope's tabulated quadrupole moment Q (Stone, IAEA, INDC(NDS)-0833, 2021). A site's number counts its element's sites in the structure's order.", "Spin–orbit coupling is left out, which can move the gradients at and beside U and Sn. In our tests it moved some heavy elements' by next to nothing, and Bi's in Bi₂Se₃ by over half.", "The remaining notes are on the crystal's structure and ground state.", "The ground state's two gaps alone don't show whether spin–orbit coupling has inverted the bands.", "With spin–orbit coupling a gap in r²SCAN+rVV10 is usually too narrow, unless the bands are inverted, so it needn't be nearer the real one than the gap without."], "caution": "The crystal's structure or ground state is in some doubt; see the notes after the results.", "structure": {"cell": {"a": 7.143, "b": 11.965, "c": 6.797, "beta": 110.82}, "sites": [["Na", "4g", 0, 0.1764, 0], ["U", "2c", 0, 0, 0.5], ["Sn", "4h", 0, 0.3309, 0.5], ["S", "4i", 0.2176, 0, 0.2766], ["S", "8j", 0.2289, 0.1574, 0.7249]], "relaxed_in": "r²SCAN+rVV10", "starting_structure": "a calculated one from the Alexandria database"}, "values": {"sites": {"Na": {"Vzz_1e21_V_per_m2": 0.161, "asymmetry": 0.64, "Vzz_axis": "at 54° to its shortest bond (to S)", "isotope": "23Na", "quadrupole_coupling_size_MHz": 0.405, "highest_NQR_line_MHz": 0.216}, "U": {"Vzz_1e21_V_per_m2": null}, "Sn": {"Vzz_1e21_V_per_m2": 4.0, "asymmetry": 0.03}, "S1": {"Vzz_1e21_V_per_m2": -4.52, "asymmetry": 0.17, "isotope": "33S", "quadrupole_coupling_size_MHz": 7.59, "highest_NQR_line_MHz": 3.81}, "S2": {"Vzz_1e21_V_per_m2": -4.7, "asymmetry": 0.37, "isotope": "33S", "quadrupole_coupling_size_MHz": 7.89, "highest_NQR_line_MHz": 4.03}}}, "ground_state": {"method": "r²SCAN+rVV10", "program": "dft", "energy_above_hull_meV_per_atom": 90, "magnetic_order": "none"}, "notes_on_the_results": {"notes": ["In 10²¹ V/m², Vzz comes out as +21.6 (asymmetry 0.28) at U. That isn't given as a value, since the f shell may be partly filled, and this calculation can't be relied on for which of its orbitals are filled.", "The remaining notes are on the crystal's structure and ground state.", "At its size, the gap in r²SCAN+rVV10 is typically 20 to 40% too narrow, by our tests, and can be under half the real one."]}, "run_times": {"this_property": ["r²SCAN+rVV10 single point with electric field gradients (11 atoms, 160 k-points): 13 s on 16 vCPUs (Intel Xeon)."]}}